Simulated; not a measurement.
{"formula": "EuPdCd", "space_group": "Pnma", "property": "vacancy", "of": {"defect": "Cd vacancy", "charge": 0}, "method": {"name": "r²SCAN supercell, relaxed in a fixed cell", "program": "dft", "known_error": "In 25 pure metals the vacancy's energy was 0.3 eV from the measured one on average and up to 1.1 eV off; no alloy or metallic compound was checked, and of magnetic compounds only two oxides, whose O vacancies were 0.3 and 0.9 eV too high."}, "notes": ["It is in a ferromagnetic supercell of 48 atoms that repeats every 11.4 Å.", "Without a U, a semilocal functional misjudges the 4f shell of Eu. So a vacancy that changes the number of 4f electrons may be 1 eV or more off, and in an oxide one that adds to them is probably too cheap.", "In the compound the chemical potential of Cd is at most its element's, and wherever it is lower, the vacancy costs less by as much.", "The remaining notes are on the crystal's structure and ground state.", "r²SCAN puts Eu's filled 4f levels too high, which narrows the gap of a compound of divalent Eu or closes it, and its volume can be 5% too small.", "r²SCAN can choose the wrong magnetic order in a metal."], "caution": "The crystal's structure or ground state is in some doubt; see the notes after the results.", "values": {"formation_energy_with_its_atom_put_in_its_element_eV": 1.49, "the_same_with_no_atom_moved_eV": 1.58, "element_as": "hcp Cd (space group P6_3/mmc)", "change_of_net_moment_muB": -0.1}, "structure": {"cell": {"a": 7.41, "b": 4.372, "c": 8.645}, "sites": [["Eu", "4c", 0.0361, 0.25, 0.181], ["Pd", "4c", 0.2609, 0.25, 0.8725], ["Cd", "4c", 0.1402, 0.25, 0.5619]], "relaxed_in": "r²SCAN", "starting_structure": "a measured one from the Crystallography Open Database"}, "ground_state": {"method": "r²SCAN", "program": "dft", "energy_above_hull_meV_per_atom": 0, "magnetic_order": "ferromagnetic"}, "notes_on_the_results": {"notes": ["Relaxing moves the nearest atoms: 4 Pd by 0.03 to 0.17 Å outwards; 2 Cd by 0.02 Å inwards; 3 Eu by 0.09 Å inwards.", "A learned potential (PET-OMat) gave DFT its first guess. It also pushed the atoms around this vacancy to look for other minima, and the lowest that it reached in that way led DFT to a higher form. Also relaxed: the same site from a pushed guess, 0.02 eV higher (its largest move is Pd's 2.88 Å and its shortest new contact is Pd–Pd at 2.81 Å).", "The remaining notes are on the crystal's structure and ground state.", "Learned potentials relaxed some other structures of this formula and put them higher, and DFT didn't calculate them, so one may still be lower."]}, "run_times": {"this_property": ["The learned potential PET-OMat, relaxations of a supercell with a vacancy (47 atoms, 1 defect position): 23 s on 16 vCPUs (Intel Xeon).", "r²SCAN relaxation in a fixed cell, 3 runs (16 k-points, spin-polarised, 4 steps): from 78 s to 3.9 min (both of those: 47 atoms) on 16 vCPUs, summing to 7.9 min.", "r²SCAN single point, 4 runs (spin-polarised): from 47 s (12 atoms, 500 k-points) to 8.8 min (47 atoms, 5×5×5 k-mesh) on 16 vCPUs, summing to 16 min.", "r²SCAN single point (12 atoms, 64 k-points, spin-polarised): 67 s on 4 vCPUs (Intel Xeon).", "Together these used 6.4 vCPU-hours.", "Its runs, timed or not, include those on the perfect crystal, but not any shared ones behind its element's energy."]}}